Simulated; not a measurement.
{"formula": "C13H10FNO4S", "space_group": "Pc", "property": "spin–orbit splittings at the band edges", "method": {"name": "r²SCAN with spin–orbit coupling", "program": "dft", "known_error": "In our tests on 11 semiconductors with no atom heavier than tellurium, r²SCAN's split-off energies were typically 5% under the measured ones (in Carrier and Wei, arXiv:cond-mat/0403409), while its gaps are usually too narrow, and its spin splittings have had only one test against measurement (Sakano et al., arXiv:1205.3005)."}, "notes": ["The bands, and so the gap, were made self-consistent with spin–orbit coupling, with no atom moved.", "But for a few atoms, the crystal's cell is nearly 2 copies of a smaller one. The smaller cell's bands and phonon branches are folded into this one's zone, so a gap may be direct, or a state or mode lie at Γ, only by that folding.", "Coordinates of k are in the reciprocal axes of the conventional cell.", "The remaining notes are on the crystal's structure and ground state.", "In a crystal of molecules, the gap in r²SCAN+rVV10 was typically 35 to 45% narrower than by G₀W₀ in our tests."], "values": {"r²SCAN_gap_without_the_coupling_eV": 2.89, "r²SCAN_gap_with_the_coupling_eV": 2.89, "valence_top_at": "near k = (0, 0.5, 0.46)", "conduction_bottom_at": "zone-boundary point k = (0, 0.5, 0)", "valence_spin_splitting_meV": 0, "conduction_spin_splitting_meV": 0, "conduction_spin_splitting_coefficient_α_eV_Å": "under 0.05"}, "structure": {"cell": {"a": 12.962, "b": 5.214, "c": 8.741, "beta": 91.33}, "sites": [["C", "2a", 0, 0.0104, 0], ["C", "2a", 0.0029, 0.3703, 0.6614], ["C", "2a", 0.0992, 0.0447, 0.4542], ["C", "2a", 0.1024, 0.422, 0.6154], ["C", "2a", 0.1515, 0.2585, 0.5131], ["C", "2a", 0.2614, 0.3033, 0.4745], ["C", "2a", 0.4679, 0.2068, 0.558], ["C", "2a", 0.5124, 0.0414, 0.453], ["C", "2a", 0.5208, 0.4188, 0.6173], ["C", "2a", 0.6121, 0.0877, 0.406], ["C", "2a", 0.6209, 0.4651, 0.5717], ["C", "2a", 0.6637, 0.2986, 0.4669], ["C", "2a", 0.9543, 0.1512, 0.6049], ["H", "2a", 0.1378, 0.0811, 0.8748], ["H", "2a", 0.1433, 0.4111, 0.159], ["H", "2a", 0.2835, 0.5048, 0.4803], ["H", "2a", 0.2822, 0.2224, 0.3642], ["H", "2a", 0.4693, 0.1229, 0.9107], ["H", "2a", 0.4839, 0.4553, 0.1982], ["H", "2a", 0.6511, 0.0376, 0.8271], ["H", "2a", 0.6661, 0.3753, 0.1156], ["H", "2a", 0.9579, 0.1764, 0.9585], ["H", "2a", 0.9631, 0.4942, 0.7401], ["O", "2a", 0.3224, 0.1283, 0.1092], ["O", "2a", 0.3257, 0.2725, 0.7614], ["O", "2a", 0.8126, 0.2272, 0.7528], ["O", "2a", 0.8128, 0.1162, 0.1132], ["N", "2a", 0.8525, 0.0829, 0.6605], ["S", "2a", 0.3414, 0.1455, 0.6166], ["F", "2a", 0.7607, 0.3422, 0.4237]], "relaxed_in": "r²SCAN+rVV10", "starting_structure": "a measured one from the Crystallography Open Database"}, "ground_state": {"method": "r²SCAN+rVV10", "program": "dft", "energy_above_hull_meV_per_atom": 367, "magnetic_order": "none"}, "notes_on_the_results": {"notes": ["Without the coupling, neither edge is a threefold level that lies clear of the other bands, so no split-off energy is given.", "Spins at the valence edge: the band's two branches lie within 1 meV of each other. At the zone-boundary point k = (0, 0.5, 0.5) the level is fourfold, or nearly, so no one linear coefficient describes it.", "Spins at the conduction edge: the band's two branches lie within 1 meV of each other. Near the zone-boundary point k = (0, 0.5, 0) they have no splitting that is linear in k, or one with a coefficient under 0.05 eV Å."]}, "run_times": {"this_property": ["r²SCAN single point, 2 runs (60 atoms): 12 s (18 k-points) and 32 s (60 k-points) on 16 vCPUs (Intel Xeon).", "r²SCAN single point with band energies, 2 runs (60 atoms, 18 k-points): 36 s (bands at 57 k-points) and 45 s (bands at 35 k-points) on 16 vCPUs (Intel Xeon).", "r²SCAN+SOC single point with band energies (60 atoms, 18 k-points, with a search for the band edges over many further k-points): 3.1 min on 16 vCPUs (Intel Xeon).", "Together these used 84 vCPU-minutes."]}}